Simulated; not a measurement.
{"formula": "RaClF", "space_group": "P4/nmm", "property": "refractive index and optical absorption", "method": {"name": "r²SCAN+rVV10 by independent particles, moved to HSE06's gap, without excitons, local fields, phonons or spin–orbit coupling", "program": "dft", "known_error": "In our tests on 54 crystals with direct gaps over 1.2 eV, it missed the refractive index measured below the gap by 3% on average, while Abbe numbers were about a quarter too high, and absorption near the edge was often only half the measured."}, "notes": ["The onsets rest on HSE06's gap, which is too narrow in such halides, and leave out excitons, which lower a real edge and so take back part of that error. In our tests on five, that gap lay from 1.5 eV under the measured edge of absorption to 0.3 above it.", "The remaining notes are on the crystal's structure and ground state.", "Nearly all the compounds of Ra from which the hull is built are copies of like elements' compounds, so a missing competing phase is likelier than usual.", "The gap of a halide in r²SCAN+rVV10 is typically 25 to 35% too narrow, by our tests."], "caution": "Some of these results are doubtful; see the notes after them.", "values": {"refractive_index_at_long_wavelengths": 1.7, "electronic_permittivity": 2.89, "refractive_index_at_589_nm": 1.72, "refractive_index_at_589_nm_by_polarisation": {"across c": 1.72, "along c": 1.71}, "birefringence_at_long_wavelengths": 0.011, "birefringence_at_589_nm": 0.012, "abbe_number": 60, "onset_of_direct_absorption_at_1_per_μm_eV": 7.21, "onset_above_band_gap_eV": 0.24, "onset_of_direct_absorption_at_10_per_μm_eV": 7.79, "direct_absorption_at_589_nm_per_μm": 0, "efficiency_of_an_ideal_solar_cell_0.5_μm_thick_by_direct_absorption_percent": 0.0}, "structure": {"origin_choice": 2, "cell": {"a": 4.515, "c": 7.337}, "sites": [["Ra", "2c", 0.25, 0.25, 0.2057], ["Cl", "2c", 0.25, 0.25, 0.6525], ["F", "2a", 0.75, 0.25, 0]], "relaxed_in": "r²SCAN+rVV10", "starting_structure": "a guess, made by putting other elements into another crystal's structure, with its cell estimated from like compounds, by learned potentials and a fit to DFT's volumes"}, "ground_state": {"method": "r²SCAN+rVV10", "program": "dft", "energy_above_hull_meV_per_atom": 0, "magnetic_order": "none"}, "notes_on_the_results": {"notes": ["Every transition is moved up by 0.91 eV, which makes the least direct gap 6.97 eV, as in HSE06. That is also its band gap.", "The transition across r²SCAN+rVV10's least direct gap, at Γ, is forbidden or nearly so: its Kane energy 2|p|²/m is under 0.01 eV. The first transition at that point whose mean Kane energy is 1 eV or more lies 0.16 eV higher.", "Some polarisation reaches 1 per μm at 7.15 eV, and at 7.23 eV all of them do, a spread of 0.09 eV. By axis, it is first reached at 7.23 eV across c and 7.15 eV along c.", "Up to 14 eV, the mean ε₂, smoothed by 0.1 eV, has peaks of 5.0 at 9.2 eV, 4.9 at 9.7 eV and 5.5 at 10.6 eV.", "Spin–orbit coupling, which is left out, narrows the least direct gap by 0.11 eV, and may move the onsets by as much."]}, "run_times": {"this_property": ["HSE06 single point (6 atoms, 32 k-points): 9 s on 16 vCPUs (Intel Xeon).", "r²SCAN+rVV10 single point with independent-particle optics, 2 runs (6 atoms, 108 k-points): 25 s (1 k-point for the optics, 28 empty bands) and 1.8 min (41 empty bands, k·p interpolation between the k-points) on 4 vCPUs (Intel Xeon).", "Together these used 11 vCPU-minutes."]}}